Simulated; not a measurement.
{"formula": "Sb0.5Bi0.5", "space_group": "R-3m", "property": "random alloy", "of": {"alloy": "Sb1-xBix", "x": 0.5}, "method": {"name": "r²SCAN+rVV10 on a special quasirandom cell of 60 atoms, at 0 K and without the entropy of mixing", "program": "The DFT code, and icet 4.0 for the arrangement", "known_error": "In our tests on eight alloys of two metals, the mixing energy missed the measured or fitted one by 17 meV per atom on average, and by 48 in Cu–Au."}, "notes": ["Those differ slightly, which adds to the error of any difference between the runs, and can by itself fail a check.", "Neither end member was found to have moments, and the cell was calculated without spin.", "The distances are means over each shared site's 3 nearest atoms.", "The formation energy is relative to rhombohedral Sb and rhombohedral Bi."], "values": {"mixing_energy_meV_per_atom": 4.5, "interaction_parameter_eV_per_shared_site": 0.018, "formation_energy_eV_per_atom": 0.005, "density_g_per_cm3": 8.25, "volume_Å3_per_atom": 33.3, "volume_above_vegards_law_percent": 0.8, "mean_nearest_neighbour_distances_Å": {"Sb–Sb": 2.92, "Sb–Bi": 3.0, "Bi–Bi": 3.06}}, "structure": {"cell": {"a": 4.427, "c": 11.771}, "sites": [[{"Sb": 0.5, "Bi": 0.5}, "6c", 0, 0, 0.2328]], "relaxed_in": "r²SCAN+rVV10", "starting_structure": "one between the relaxed Sb and Bi, both begun in the structure of Sb, which is a measured one from the Crystallography Open Database"}, "ground_state": {"method": "r²SCAN+rVV10", "program": "dft", "energy_above_hull_meV_per_atom": 19}, "notes_on_the_results": {"notes": ["Among measured and predicted phases the hull is of BiSb (R3m), and lies 14 meV per atom below the end members in this structure, from which the mixing energy is taken.", "The mixing energy takes the end members on the cell's own k-points, and would be 5.4 meV per atom with them on their usual meshes. In our tests on small cells of metals, the k-points left errors of up to 4 meV per atom in the mixing energy.", "The structure is the supercell's average, in Sb's symmetry, and the atoms lie up to 0.13 Å from its sites. A learned potential took the relaxation's first steps, and DFT finished it.", "The crystal lies 19 meV per atom above another structure of this formula, one from the Materials Project in space group R3m. That structure has a formation energy of −0.015 eV per atom and 33.1 Å³ per atom, and is listed with 2 atoms in its primitive cell. On its own mesh of k-points, that structure's gap is 0.4 eV in r²SCAN+rVV10 (a full calculation, which looks between those k-points, may find it up to 1 eV narrower, or closed)."]}, "run_times": {"this_property": ["r²SCAN+rVV10 single point, 3 runs (2 atoms): from 3 s (162 k-points, spin-polarised) to 17 s (1,800 k-points) on 4 vCPUs (AMD EPYC), summing to 26 s.", "r²SCAN+rVV10 single point, 2 runs: 9 s (2 atoms, 1,800 k-points) and 4.2 min (60 atoms, 60 k-points) on 16 vCPUs (AMD EPYC).", "r²SCAN+rVV10 relaxation, 3 runs (2 atoms): from 5 s (320 k-points, 9 steps) to 10 s (11×11×11 k-mesh, 8 steps) on 4 vCPUs (AMD EPYC), summing to 25 s.", "r²SCAN+rVV10 relaxation, 3 runs: from 9 s (2 atoms, 15×15×15 k-mesh, 5 steps) to 4.1 min (60 atoms, 3×3×3 k-mesh, 7 steps) on 16 vCPUs (AMD EPYC), summing to 4.4 min.", "r²SCAN+rVV10 single point with band energies, 6 runs (2 atoms, 9×9×9 k-mesh): from 4 s (bands at 62 k-points) to 7 s (bands at 360 k-points) on 4 vCPUs (AMD EPYC), summing to 32 s.", "r²SCAN+rVV10 single point with band energies, 2 runs (2 atoms, 9×9×9 k-mesh): 4 s (bands at 1,315 k-points) and 5 s (bands at 1,077 k-points) on 16 vCPUs (AMD EPYC).", "r²SCAN+rVV10 single point with density of states (2 atoms, 13×13×13 k-mesh): 9 s on 4 vCPUs (AMD EPYC).", "r²SCAN+rVV10+SOC single point with density of states (2 atoms, 13×13×13 k-mesh): 6 s on 16 vCPUs (AMD EPYC).", "r²SCAN+rVV10+SOC single point with band energies (2 atoms, 13×13×13 k-mesh, bands at 10 k-points): 7 s on 16 vCPUs (AMD EPYC).", "The learned potential PET-MAD, first guess at the structure, which DFT may not use (2 atoms): 9 s on 4 vCPUs (AMD EPYC).", "The learned potential PET-MAD, relaxations of the shaken end members, with the choice of their supercell, 2 runs: 20 s (60 atoms) and 32 s (70 atoms) on 4 vCPUs (AMD EPYC).", "HSE06 single point with band energies (2 atoms, 7×7×7 k-mesh, bands at 7 k-points): 10 s on 16 vCPUs (AMD EPYC).", "HSE06 single point with band energies (2 atoms, 6×6×6 k-mesh, bands at 7 k-points): 25 s on 16 vCPUs (AMD EPYC).", "icet and the learned potential PET-MAD, search for a special quasirandom structure, and its relaxation to start DFT from (60 atoms): 30 s on 4 vCPUs (AMD EPYC).", "Together these used 2.8 vCPU-hours.", "Of these, the runs added for a random alloy's supercell (methods run: r²SCAN+rVV10, a learned potential, HSE06) used 2.7 vCPU-hours.", "A calculation may also rest on runs that weren't added for it.", "Its runs, timed or not, include those on its pure end members."]}}